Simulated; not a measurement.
{"formula": "ZnCN2", "space_group": "I-42d", "property": "core-level binding energy in X-ray photoemission", "of": {"line": "C 1s"}, "method": {"name": "HSE06 without the valence electrons' spin–orbit coupling, with a core electron taken out of one atom in a supercell of 48 atoms, and the valence electrons relaxed (ΔSCF)", "program": "dft", "known_error": "In our tests without moments, this calculation in HSE06 missed 25 measured lines of B to Ti by 0.45 eV on average, mostly on the low side."}, "notes": ["The hole leaves the supercell charged. The DFT code adds 0.72 eV for its periodic images, with the electrons' permittivity of 2.9 to 4.6 that it gives in r²SCAN.", "Counted from the valence band's top, an energy tells as much of that top as of the atom's charge, and a spectrum that is counted from the Fermi level would lie higher.", "The energies are the calculation's own, with no measured line to set their scale. In the supercell, the DFT code's search for a lower state of the electrons was off. Satellites, vibrations and surfaces are left out.", "The remaining notes are on the crystal's structure and ground state.", "The gap in r²SCAN is typically 20 to 30% too narrow, by our tests."], "caution": "The crystal's structure or ground state is in some doubt; see the notes after the results.", "values": {"binding_energy_from_the_valence_band_top_eV": 284.54, "counted_from": "the valence band's top"}, "structure": {"cell": {"a": 8.786, "c": 5.411}, "sites": [["Zn", "8d", 0.0464, 0.25, 0.125], ["C", "8d", 0.5685, 0.25, 0.125], ["N", "16e", 0.0723, 0.6912, 0.4202]], "relaxed_in": "r²SCAN", "starting_structure": "a measured one from the Crystallography Open Database"}, "ground_state": {"method": "r²SCAN", "program": "dft", "energy_above_hull_meV_per_atom": 0, "magnetic_order": "none"}, "notes_on_the_results": {"notes": ["The same calculation in plain r²SCAN gives 285.33 eV. Part of that difference is the core's own, and alike in all of the element's crystals.", "The energies include +0.08 eV, by which a finer search of the k-points moves their zero in the ground state's own functional.", "The remaining notes are on the crystal's structure and ground state.", "Learned potentials relaxed some other structures of this formula and put them higher, and DFT didn't calculate them, so one may still be lower."]}, "run_times": {"this_property": ["HSE06 single point (16 atoms, 3×3×3 k-mesh): 11 s on 16 vCPUs (AMD EPYC).", "r²SCAN DFPT permittivity and Born charges with their ground state (16 atoms, 45 k-points, 45-point k-mesh for the density and further k-points of its own for the field's response): 8 s on 16 vCPUs (AMD EPYC).", "pydefect, image-charge correction: 1 s on 4 vCPUs (AMD EPYC).", "HSE06 ΔSCF core-level binding energy from a ground state and a spin-polarised core-hole run (48 atoms, 9 k-points): 8.7 min on 16 vCPUs (AMD EPYC).", "r²SCAN single point (16 atoms, 3×3×3 k-mesh): 6 s on 4 vCPUs (AMD EPYC).", "r²SCAN ΔSCF core-level binding energy from a ground state and a spin-polarised core-hole run (48 atoms, 9 k-points): 35 s on 16 vCPUs (AMD EPYC).", "Together these used 2.6 vCPU-hours."]}}